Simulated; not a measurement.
{"formula": "EuO", "space_group": "Fm-3m", "property": "the band gap in LAK, TASK, mTASK or HLE17, semilocal stand-ins for a hybrid", "method": {"name": "a meta-GGA made for gaps, starting from the crystal as relaxed in r²SCAN", "program": "VASP 6.6.1", "settings": {"functional": "mTASK"}, "in_general": "Each meta-GGA is self-consistent on the ground state's structure and magnetic order, without spin–orbit coupling. In our tests against measured gaps, mean errors for s–p semiconductors and wide-gap insulators were: TASK +0.1 and −0.5 eV, mTASK +0.4 and +0.5, LAK −0.2 and −2.4, HLE17 −0.3 and −1.7, and r²SCAN −0.6 and −2.5. All were low for oxides with empty d shells, and TASK averaged −0.7 in oxides and fluorides. VASP gives the levels, and our own scripts find the band edges. Any check in GPAW calls Libxc through a wrapper of our own for LAK and HLE17, and makes some of its PAW files afresh.", "caveats": ["The ground state's runs didn't search the filling of the open d or f shell, so a state of lower energy, perhaps with a gap, may have been missed."]}, "structure": {"cell": {"a": 5.047}, "sites": [["Eu", "4a", 0, 0, 0], ["O", "4b", 0.5, 0.5, 0.5]], "relaxed_in": "r²SCAN", "starting_structure": "a measured one from the Crystallography Open Database"}, "values": {"band_gap_in_mTASK_in_eV": null, "excess_of_the_least_direct_gap_over_the_band_gap_in_mTASK_in_eV": null}, "notes_on_the_results": {"notes": ["Band gap in mTASK, by VASP, on the structure and in the magnetic order that r²SCAN gave: not settled, since the electrons did not reach self-consistency. VASP's last run ended with a residual of 0.222 in the density, where under 0.02 is needed."]}, "run_times": {"this_calculation": ["VASP, mTASK ground state and band-edge search, including its r²SCAN start, with its SCF unconverged (2 atoms, 9×9×9 k-mesh, spin-polarised): 16 min on 16 vCPUs (AMD EPYC)."]}}